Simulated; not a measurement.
{"compound": "Ga(C7H13N)Cl2H", "formula": "C7H14Cl2GaN", "g_per_mol": 252.8, "ligands_with_charges_guessed_from_their_bond_lengths": {"C7H13N": "C1CN2CCC1CC2, bound by 1 N", "Cl": "[Cl-], bound by 1 Cl", "H": "[H-], bound by 1 H"}, "crystal": "The start is a measured structure (at 173 K, Luo et al., 1999, doi:10.1039/a807169a; COD 7110361). As it's used here, it's in Pbcm and is made of molecules, with 4 C7H14Cl2GaN in a primitive cell.", "method": "Plane-wave PAW DFT in VASP 6.6.1, at 520 eV, without spin–orbit coupling. rev-vdW-DF2 relaxed the crystal, with its cell and in its starting symmetry unless a mode at Γ proved clearly unstable, and the free molecule. r²SCAN-D4, r²SCAN+rVV10 and, in all but the dearest crystals, PBE0-D4 are single points on those structures. The compound is taken to stay this crystal and to evaporate whole: melting, other crystal forms, the loss of a ligand and decomposition weren't calculated, so a value doesn't show that it can be sublimed. Each molecule is in a cube that keeps it over 9 Å from its images, with a dipole correction. The crystal's k-mesh is 3×2×1 for its energies, in a primitive cell of 5.9×10.7×15.8 Å. PBE0's exact exchange is cut off at 7 Å in both phases. No larger or smaller molecule was tried in the vapour. Every method shares rev-vdW-DF2's harmonic vibrations. The crystal has no thermal expansion or disorder, which overstates the entropy of sublimation and the pressure. The gas is ideal, with one conformer and any mirror image. Above its melting point the real pressure is the liquid's, which is lower. The vibrations come from finite differences, of 0.015 Å in the gas and 0.015 Å in the crystal, in a cell of 200 atoms at one k-point, with Phonopy and no dipole–dipole correction. Imaginary modes count as real, and none as under 8 cm⁻¹. By our own approximation, each group that can turn has a weak further spring, so that its entropy tends to a free rotor's and doesn't grow without limit.", "known_errors": ["In a check against measurements, rev-vdW-DF2 met our marks for enthalpies and temperatures, but missed our mark for changes between like compounds. They're mostly halides, carbonyls, cyclopentadienyls and β-diketonates, with no amide or alkoxide. Some vibrations, single points and gases' shapes were redone after its first scores.", "On 69 measured crystals the enthalpy's mean error was 13% in rev-vdW-DF2, 13% in r²SCAN-D4, 19% in r²SCAN+rVV10 and 11% in PBE0-D4, with biases of +8%, +3%, +17% and +3%. Part of that is the measurements', as two of one compound differ by 13% on average, in the 39 that have several. In rev-vdW-DF2 the change between 92 like pairs was off by 14 kJ/mol (81% of its mean size), with the right sign in 40 of the 53 changes of 10 kJ/mol or more.", "On 29, the kelvins at which a measured pressure is reached were off by 8%, 12%, 8% and 12%, in that order of methods, and the pressures by a mean 1.0, 1.6, 1.0 and 1.7 powers of ten. For the 16 metal-organics, hypothetical packings included, log10 of the calculated pressure over the measured one averaged +1.2, +1.9, +0.1 and +2.4, and 9 M(acac)3's entropies of sublimation were 12 to 20% too high, which r²SCAN+rVV10's high enthalpies offset.", "Hypothetical packings were off by 24% in 25 enthalpies and 15% in 6 temperatures, in rev-vdW-DF2. The worst temperature, ZrBr4's, was off by -44%.", "A second DFT program, our DFT code, repeated 44 early crystals' static energies on the same structures. It differed by a mean 1.5% in r²SCAN+rVV10, but was always lower in rev-vdW-DF2: by 4 to 7% for compounds with carbon, and by up to 18% for halides.", "In small crystals, 680 eV (six tested) or finer grids (five) moved the static energies by 0.6% at most. Another 3 Å on the least vacuum and the mesh's least repeat (eleven) moved them by up to 0.3%, or 2% in SbI3. A larger cell for the vibrations moved six crystals' entropies by up to 1.6%, and their lowest optical modes by up to 7%, but in 39 whose first cell had forces of over 0.04 eV/Å it moved the entropy by up to 6%, and in 17 of those a low mode by 10 to 58%. ", "For a random 30 early molecules of over 35 atoms, a longer search of the gas's shapes, from another seed, gained at most 0.6 kJ/mol (0.3% of the static energy). "], "spin": {"net_unpaired_electrons": "0", "about": "No other spin of the crystal's own molecule was calculated."}, "sublimation": [{"change": "Ga(C7H13N)Cl2H, crystal → Ga(C7H13N)Cl2H, gas", "static_energy_kJ_per_mol": {"rev-vdW-DF2": 111.7, "r²SCAN-D4": 103.9, "r²SCAN+rVV10": 113.9, "PBE0-D4": 106.6, "range": "10.0 kJ/mol, 9% of their mean size"}, "enthalpy_at_298_K_kJ_per_mol": {"rev-vdW-DF2": 107.0, "r²SCAN-D4": 99.2, "r²SCAN+rVV10": 109.2, "PBE0-D4": 101.9, "range": "10.0 kJ/mol, 10% of their mean size"}, "entropy_at_298_K_and_1_bar_J_per_mol_K": 192, "zero_point_change_kJ_per_mol": -1.8}], "vapour_pressure_over_the_crystal": {"°C": [25, 100, 150, 200], "log10_Pa": {"rev-vdW-DF2": [0.0], "r²SCAN-D4": [-2.4, 1.1, 2.7, 4.0], "r²SCAN+rVV10": [-4.1, -0.3, 1.5, 2.9], "PBE0-D4": [-2.8, 0.7, 2.4]}, "K_at_which_it_is_133_Pa_(1_Torr)": {"rev-vdW-DF2": 435, "r²SCAN-D4": 403, "r²SCAN+rVV10": 444, "PBE0-D4": 414, "range": "41 K, 10% of their mean size"}}, "parts_of_the_first_static_energy_kJ_per_mol": {"parting_the_rigid_molecules_in_rev-vdW-DF2": 115.6, "their_relaxing_in_the_gas_in_rev-vdW-DF2": -3.8, "the_D4_term_of_r²SCAN-D4": 52.6, "the_D4_term_of_PBE0-D4": 90.8}, "in_rev-vdW-DF2": {"mean_bonds_Å": {"measured": {"Ga–Cl": 2.185, "Ga–N": 2.017}, "relaxed_crystal": {"Ga–Cl": 2.213, "Ga–N": 2.044}, "gas": {"Ga–Cl": 2.194, "Ga–N": 2.085}}, "crystal": {"density_g_per_cm3": 1.691, "short_contacts_between_molecules_Å": {"H···H": 2.1, "Cl···H": 2.77, "C···H": 2.91, "Ga···C": 4.26}, "lowest_optical_modes_at_Γ_cm-1": "12 13 24 25 31 31 36 38 41 44 44 45", "space_group": "Pbcm", "hall_symbol": "-P 2c 2b", "cell_Å_and_degrees": [5.857, 15.809, 10.725, 90.0, 90.0, 90.0], "fractional_sites": "Ga 0.6575 0.5864 0.7500; Cl 0.8445 0.6311 0.9168; N 0.7253 0.4596 0.7500; C 0.6580 0.3244 0.8667; C 0.0216 0.3451 0.7500; C 0.7921 0.2984 0.7500; C 0.6194 0.4211 0.8643; C 0.9770 0.4416 0.7500; H 0.7552 0.3074 0.9508; H 0.4934 0.2907 0.8713; H 0.1205 0.3267 0.8330; H 0.8221 0.2297 0.7500; H 0.4367 0.4375 0.8632; H 0.6981 0.4524 0.9454; H 0.0477 0.4730 0.8332; H 0.3945 0.5992 0.7500"}, "gas": {"Ga(C7H13N)Cl2H": {"search": "The learned potential OrbMol-v2 relaxed 16 shaken starts, with any groups turned, and no other isomer tried. DFT relaxed the shape that it has in the crystal's start, and the potential's lowest. The second ended lower, by 0.6 kJ/mol.", "ligand_atoms_at_bonding_distance": "Ga has 2 Cl and 1 H and 1 N", "dipole_D": 7.6, "symmetry_within_0.3_Å": {"symmetry_number": 1, "is_chiral": true}, "lowest_modes_cm-1": "46 82 95 105 121 168 174 207 292 293 351 365", "structure_Å": "Ga 0.952 0.382 0.951; Cl 1.999 1.714 -0.442; Cl -0.507 1.479 2.168; N -0.323 -0.614 -0.365; C -2.239 -2.212 -0.517; C -2.003 -0.388 -2.200; C -0.407 -2.303 -2.206; C -1.872 -1.902 -1.976; C -1.168 -1.583 0.404; C -1.218 0.347 -1.088; C 0.495 -1.368 -1.367; H -2.287 -3.300 -0.352; H -3.237 -1.804 -0.286; H -1.610 -0.122 -3.195; H -3.061 -0.083 -2.178; H -0.257 -3.356 -1.916; H -0.146 -2.219 -3.272; H -2.533 -2.452 -2.663; H -1.613 -1.035 1.247; H -0.484 -2.341 0.817; H -1.880 0.788 -0.330; H -0.583 1.151 -1.485; H 1.267 -1.927 -0.816; H 1.007 -0.616 -1.983; H 1.785 -0.728 1.648"}}}, "run_times": ["r²SCAN single point on a molecule, to choose its spin, in VASP (25 atoms): 44 s on 16 vCPUs (Intel Xeon).", "rev-vdW-DF2 relaxation of a crystal and its cell in VASP (100 atoms): 579 s on 16 vCPUs (AMD EPYC).", "rev-vdW-DF2 force constants of a crystal by finite differences in VASP, 2 runs (200 atoms): 5,360 to 5,550 s each on 16 vCPUs (AMD EPYC).", "phonons and free energies from the force constants, in Phonopy (100 atoms): 4 s on 4 vCPUs (AMD EPYC).", "single points on a crystal, up to r²SCAN+rVV10, in VASP (100 atoms): 385 s on 16 vCPUs (AMD EPYC).", "single points on a crystal, up to PBE0, in VASP (100 atoms): 2,091 s on 16 vCPUs (AMD EPYC).", "rev-vdW-DF2 single point on a molecule in its crystal's shape, in VASP (25 atoms): 65 s on 16 vCPUs (AMD EPYC).", "a search of a molecule's shapes, with the learned potential OrbMol-v2 (25 atoms): 42 s on 8 vCPUs (AMD EPYC).", "rev-vdW-DF2 relaxation of a molecule in VASP, 2 runs (25 atoms): 179 to 240 s each on 16 vCPUs (AMD EPYC).", "rev-vdW-DF2 force constants of a molecule by finite differences in VASP, 3 runs (25 atoms): 1,456 to 1,565 s each on 16 vCPUs (AMD EPYC, Intel Xeon).", "single points on a molecule, up to r²SCAN+rVV10, in VASP (25 atoms): 171 s on 16 vCPUs (Intel Xeon).", "single points on a molecule, up to PBE0, in VASP (25 atoms): 79 s on 16 vCPUs (AMD EPYC)."]}